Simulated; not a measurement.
{"formula": "Ba8V7O22", "space_group": "C2/m", "property": "vacancy", "of": {"defect": "V vacancy", "site": ["V", "4i", 0.046, 0, 0.1339], "charge": 0}, "method": {"name": "r²SCAN+U (U = 1 eV on V) supercell, relaxed in a fixed cell", "program": "dft"}, "notes": ["It is in a ferromagnetic supercell of 148 atoms that repeats every 11.6 Å.", "With a U, the energy of elemental V has a shift that is fitted to measured formation enthalpies.", "In the compound the chemical potential of V is at most its element's, and wherever it is lower, the vacancy costs less by as much.", "Only the neutral defect was calculated, though in a crystal with a gap a charged one may cost less.", "An element's sites are numbered in the order in which the structure lists them.", "The remaining notes are on the crystal's structure and ground state.", "In our tests on oxides, the gap in r²SCAN with a U missed measured ones by 0.5 eV on average, and was about as often too wide as too narrow.", "r²SCAN+U can choose the wrong magnetic order, or give one to a crystal that really has none.", "With a U, an order of the d orbitals can distort a crystal far more than it really does."], "caution": "The crystal's structure or ground state is in some doubt; see the notes after the results.", "values": {"formation_energy_with_its_atom_put_in_its_element_eV": 1.34, "element_as": "V's fitted energy", "change_of_net_moment_muB": -5.0}, "structure": {"cell": {"a": 10.033, "b": 5.775, "c": 19.443, "beta": 100.34}, "sites": [["Ba", "4i", 0.1198, 0, 0.3157], ["Ba", "4i", 0.1808, 0, 0.5435], ["Ba", "4i", 0.3171, 0, 0.9526], ["Ba", "4i", 0.391, 0, 0.1674], ["V", "2a", 0, 0, 0], ["V", "4i", 0.046, 0, 0.1339], ["V", "4i", 0.2549, 0, 0.7679], ["V", "4i", 0.4626, 0, 0.3963], ["O", "4i", 0.0992, 0, 0.7998], ["O", "4i", 0.1713, 0, 0.0615], ["O", "4i", 0.2558, 0, 0.68], ["O", "4i", 0.3174, 0, 0.4317], ["O", "4i", 0.4113, 0, 0.3083], ["O", "8j", 0.0532, 0.2258, 0.934], ["O", "8j", 0.0545, 0.2561, 0.4241], ["O", "8j", 0.1495, 0.2509, 0.1921]], "relaxed_in": "r²SCAN+U (U = 1 eV on V)", "starting_structure": "a measured one from the Crystallography Open Database"}, "ground_state": {"method": "r²SCAN+U", "program": "dft", "energy_above_hull_meV_per_atom": 0, "magnetic_order": "ferromagnetic", "kind_of_order_is_decided_in_this_method": false}, "notes_on_the_results": {"notes": ["Of the sites that DFT relaxed, the cheapest is V2.", "Relaxing moves the nearest atoms: 6 O by 0.21 Å outwards on average.", "The crystal's gap in r²SCAN+U is 0.57 eV, and the vacancy leaves no level deep in it, and no free electrons or holes. Its empty levels lie down to about 0.1 eV under the conduction band.", "If V's charge in the crystal is +3, as was assumed, its vacancy leaves three holes. A U can hold them on single atoms, so relaxations were started with them on chosen atoms, and with none chosen. In the lowest, they go mainly to 1 V at 2.6 Å, 2 V at 3.8 Å, 1 V at 3.9 Å and 1 V at 5.8 Å from the empty site. The moment within those atoms' spheres is 0.0 to 1.8 μB, against 0.7 to 1.5 in the crystal. Of the three starts, one ended in that state. The start on 1 V at 5.1 Å and 2 V at 5.8 Å ended with them on 1 V at 2.6 Å, 2 V at 3.8 Å, 1 V at 3.9 Å, 1 V at 5.8 Å and 1 V at 6.3 Å, 0.04 eV higher. The start on 1 V at 5.1 Å, 1 V at 5.8 Å and 1 V at 7.7 Å ended with them on 1 V at 2.6 Å, 2 V at 3.8 Å, 1 V at 3.9 Å, 2 V at 5.8 Å and 1 V at 6.9 Å, 0.03 eV higher. No start put a lone hole on a single anion. Other placements may be lower.", "A learned potential (PET-OMat) gave DFT its first guess, and found no other low minimum by pushing the atoms around this vacancy. Three further starting structures for DFT, on one of the sites, had a new bond or two between the vacancy's anions. Those gave no clearly lower form. Also relaxed: V2 from a starting structure with bonded anions, 3.96 eV higher (its largest move is O's 0.72 Å and its shortest new contact is O–O at 1.48 Å); V2 from a starting structure with bonded anions, 4.01 eV higher (its largest move is O's 0.68 Å and its shortest new contact is O–O at 1.48 Å). Further sites were relaxed only with that potential, which puts V1, V3 and V4 higher, though it can misrank them.", "The remaining notes are on the crystal's structure and ground state.", "The crystal's relaxation began in space group R-3m with 37 atoms in the primitive cell, and didn't keep that symmetry.", "The lowest calculated mixture of competing phases rests on the fitted energy of V, with which that metal's compounds are usually off by 0.1 eV for each of its atoms, and seldom by over 0.3. Alloys and other metal-rich compounds of V are left out in r²SCAN+U, and one of them might lower the mixture.", "The magnetic order is undecided, since the lowest states are too close to rank with confidence.", "The gap depends on the order: in r²SCAN+U and on the same k-points, another state, with opposed spins and no net moment, has a gap that is 0.06 eV wider."]}, "run_times": {"this_property": ["Choice of a supercell: 2 s on 16 vCPUs (AMD EPYC).", "The learned potential PET-OMat, relaxations of a supercell with a vacancy (147 atoms, 4 defect positions): 7.7 min on 16 vCPUs (AMD EPYC).", "r²SCAN+U relaxation in a fixed cell, 13 runs (4 k-points, spin-polarised): from 7.4 min (148 atoms, 9 steps) to 20 min (147 atoms, 15 steps) on 16 vCPUs (AMD EPYC), summing to 2.6 h.", "r²SCAN+U single point, 2 runs (74 atoms, spin-polarised): 43 s (8 k-points) and 2.5 min (48 k-points) on 16 vCPUs (AMD EPYC).", "r²SCAN+U single point (147 atoms, 24 k-points, spin-polarised): 8.6 min on 32 vCPUs (AMD EPYC).", "Together these used 49 vCPU-hours.", "Its runs, timed or not, include those on the perfect crystal, but not any shared ones behind its element's energy."]}}